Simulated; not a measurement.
{"material": "amorphous Si₄₅Y₃₅B₂₀ oxynitride with 50% N", "nominal_atomic_percent": {"B": 8.4, "N": 28.99, "O": 28.99, "Si": 18.91, "Y": 14.71}, "how_its_cells_were_made": "The learned potential PET-MAD-S 1.6 cooled 6 melts of about 100 atoms (starting temperature 3900 to 4400 K) at 110 to 120 K/ps, with its pressure corrected to DFT's, to 45% of their starting temperature, and then to 300 K in a few ps. VASP, in r²SCAN+rVV10 without spin, then relaxed each glass's atoms and volume at 0 K. Springs kept the hot anions from pairing. So fast a quench leaves more disorder than a real glass has, and the composition may really crystallise or unmix.", "cell": "Number 1 of 6. One cell's values scatter about the glass's.", "atoms_in_the_cell": {"B": 8, "N": 29, "O": 29, "Si": 19, "Y": 15}, "structure": {"method": "A learned potential's quench, last relaxed in r²SCAN+rVV10 by our DFT code.", "cubic_cell_side_angstrom": 10.683, "positions_angstrom": {"B": [[1.07, 2.96, 1.25], [7.91, 4.62, 4.17], [8.87, 0.81, 9.4], [10.59, 9.7, 2.19], [1.5, 8.49, 0.44], [4.97, 6.52, 4.03], [6.8, 2.86, 5.34], [1.79, 3.92, 10.02]], "N": [[7.81, 8.44, 4.64], [5.8, 1.68, 5.39], [0.23, 7.27, 4.16], [2.09, 5.96, 3.01], [2.66, 8.83, 3.37], [4.8, 5.75, 8.42], [0.14, 3.66, 2.03], [9.01, 5.0, 8.24], [5.21, 7.25, 5.28], [7.93, 10.41, 9.08], [1.08, 9.04, 9.85], [0.67, 1.67, 6.38], [1.5, 9.5, 7.02], [0.85, 2.97, 10.46], [3.27, 3.68, 9.69], [4.46, 2.96, 7.54], [6.81, 1.39, 0.47], [3.78, 9.04, 8.55], [7.1, 0.42, 3.31], [7.42, 3.09, 6.61], [6.56, 3.77, 9.25], [7.1, 3.47, 4.11], [2.58, 1.03, 8.51], [8.91, 0.05, 5.51], [0.65, 8.53, 1.61], [9.3, 9.47, 2.73], [0.56, 4.46, 5.17], [3.27, 0.71, 5.89], [8.47, 2.18, 8.94]], "O": [[6.09, 9.39, 0.09], [3.31, 3.32, 5.33], [4.7, 5.2, 4.15], [5.25, 7.07, 0.28], [9.17, 4.64, 3.57], [9.89, 7.3, 7.32], [3.51, 10.63, 0.15], [0.56, 0.22, 1.96], [2.21, 6.32, 5.84], [9.54, 6.81, 0.79], [1.28, 5.19, 9.79], [7.58, 5.87, 4.72], [0.64, 10.55, 4.56], [8.21, 3.55, 0.68], [8.07, 7.43, 9.28], [7.23, 7.03, 7.02], [4.49, 1.86, 3.07], [9.73, 2.2, 4.15], [5.4, 0.49, 8.93], [2.2, 2.25, 1.62], [9.9, 0.49, 10.2], [1.46, 2.6, 4.03], [5.1, 7.09, 2.77], [2.72, 7.86, 0.62], [2.06, 7.05, 8.33], [4.7, 10.15, 3.82], [4.6, 4.87, 1.26], [7.18, 5.91, 1.88], [1.91, 3.62, 7.36]], "Si": [[7.96, 3.64, 8.07], [1.89, 0.48, 6.91], [10.59, 3.59, 3.71], [2.95, 2.71, 8.34], [2.07, 8.66, 8.44], [1.52, 7.65, 2.91], [1.27, 5.93, 4.51], [7.36, 2.69, 10.29], [4.27, 2.07, 6.03], [5.56, 0.86, 3.81], [5.67, 6.07, 1.52], [4.98, 4.11, 8.8], [6.58, 0.1, 10.12], [8.55, 6.62, 7.96], [10.3, 0.99, 5.16], [8.18, 9.99, 3.98], [1.56, 3.07, 5.67], [3.88, 10.6, 9.23], [6.93, 7.25, 5.39]], "Y": [[5.89, 7.81, 9.02], [8.89, 7.04, 2.87], [4.1, 5.36, 6.29], [4.39, 8.97, 1.66], [8.11, 2.22, 2.43], [9.46, 8.77, 10.44], [3.46, 3.86, 2.84], [9.88, 4.81, 0.21], [3.57, 9.0, 5.36], [10.34, 8.8, 5.69], [3.3, 6.14, 10.12], [1.33, 0.74, 10.63], [2.37, 0.61, 3.3], [7.37, 0.87, 7.11], [0.66, 5.57, 7.54]]}}, "density": {"method": "The volume that VASP's r²SCAN+rVV10 gave after the learned potential's quench.", "known_error": "It was 4% from the measured density (root mean square) in 45 oxide glasses and dense films.", "g_per_cm3": 3.85}, "thermal_conductivity": {"method": "Calculated by the harmonic theory of Allen and Feldman, in r²SCAN+rVV10 without spin, by our plane-wave PAW DFT code. That relaxed the cell's atoms again at its volume, to 0.003 eV/Å, and found its force constants by perturbation theory, at 500 eV and Γ. They were interpolated to 4×4×4 wavevectors, with the long-ranged forces of the Born charges. A mode's diffusivity sums its couplings to the others by the heat flux, and we gave that sum's delta function a Gaussian's standard deviation of 1.5 meV, which is four spacings of the lower half of the modes. The modes have Bose–Einstein statistics, and the structure is frozen at every temperature. Anharmonicity, the long free paths of sound waves, any electrons' heat and a film's interfaces are left out.", "known_error": "It usually reads low, and it failed its check on films. For about 55 bulk oxide glasses at room temperature, it gave a median 0.8 of the measured value, and 0.65 to 1.1 for eight in ten. About a quarter of those were measured as diffusivities, which we multiplied by our own heat capacities. For 19 oxide and nitride films the median was 0.8 too, but that range was 0.5 to 1.6, and it predicted the changes between one laboratory's films no better than assuming none. In–Zn and In–Ga–Zn oxides read 0.45 to 0.75, and no oxide of Hf or Zr could be checked. Other temperatures are nearly unchecked, and the cold values can be much lower still, as Si₃N₄'s was at 100 K.", "at_300_k_w_per_m_k": 0.793, "along_x_y_and_z_at_300_k_w_per_m_k": [0.768, 0.835, 0.775], "by_temperature_w_per_m_k": {"100 K": 0.383, "150 K": 0.538, "200 K": 0.65, "250 K": 0.732, "300 K": 0.793, "400 K": 0.875, "500 K": 0.924, "600 K": 0.956}}, "dielectric_response": {"method": "Perturbation theory in r²SCAN+rVV10 by our DFT code, on a shifted 2×2×2 mesh, with the ions' part from the harmonic modes at Γ. One soft mode can dominate that part in a cell.", "known_error": "These weren't themselves checked against measurements. In 356 oxide cells both constants were a median 2% above those of a method in VASP, whose static constant erred by about 25% against measured oxides. That one was 1.6 to 1.8 times too high for five of nine films with much La or Zr, and only 0.4 to 0.6 of the four highest measured constants, those of Nb₂O₅, SrTa₂O₆, LaLuO₃ and a bismuth borate.", "electronic_dielectric_constant": 3.91, "static_dielectric_constant": 11.5, "mean_born_charges_e": {"B": 2.07, "N": -2.45, "O": -2.14, "Si": 3.19, "Y": 3.72}}, "run_times": ["r²SCAN+rVV10 relaxation, perturbation theory with a field and Allen–Feldman sums in our DFT code (100 atoms): 423 s on 16 vCPUs (AMD EPYC)."]}